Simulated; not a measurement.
{"what": "Decomposition of SiCl3CH3 in the gas", "formula": "SiCH3Cl3", "about": "The first step by which one uncharged molecule falls into two, in the gas, which competes with atomic layer deposition. Routes of several steps, chains of radicals, reactions between molecules and those on surfaces weren't searched, and any of them can be far faster. The molecule is a precursor, a co-reactant or a possible by-product of a cycle that deposits a conductor, and may never have been made. Formulas show which atoms are joined, and no multiple bonds.", "method": {"program": "The DFT code, in Gaussian basis sets, with all electrons and scalar relativity (X2C), but for the values that are marked as in plane waves.", "search": "The learned potential OrbMol-v2 searched each species' shapes, conformers and spins. It also ranked the breaking of every bond outside a ring, and the usual eliminations, in which an atom or group moves through a ring of up to six to another that then leaves. It sought the saddles of up to six with low products. DFT followed the loss of each ligand from a metal, and what the potential found likeliest of the rest. Retro-ene steps, those that break two bonds of a ring, and most within one alkyl group weren't searched.", "structures": "The lowest few forms of each low spin, and the saddles, were relaxed in PBE0-D3(BJ), which also gave the harmonic vibrations. That used x2c-TZVPPall on C and H, and the energies' basis on other atoms.", "energies": "Single points on those structures, each with a search for lower electronic states, in x2c-TZVPPall (quadruple zeta from K on) with added diffuse functions, and with no counterpoise correction. Open shells are unrestricted, and so is a singlet where that lowers it. Each species has the spin that is lowest in ωB97M-V, which is the main method, and a saddle has the molecule's. ωB97M(2) is a double hybrid, which can fail badly for a partly filled d shell.", "CCSD(T)": "On restricted Hartree–Fock orbitals, in x2c-TZVPPall, plus MP2's change on going to x2c-QZVPPall with added diffuse functions. Hf to Hg instead have cc-pwCVTZ-PP and cc-pwCVQZ-PP, with core potentials. The valence is correlated, with any shells just under it. It isn't extrapolated to a complete basis.", "plane_waves": "Four functionals that are used on metals' surfaces are shown for comparison, and enter no rate. They are PAW single points on the same structures and spins, with 10 Å or more between periodic images, and cutoffs centred on 510 or 570 eV. RPBE has no dispersion, and optB88-vdW is close kin to rev-vdW-DF2, so their agreement shows little.", "thermal_terms": "An ideal gas of rigid rotors with unscaled harmonic vibrations, in one conformer. The entropy of modes under about 100 cm⁻¹ is damped by Grimme's formula. All the methods share these terms, and the spin–orbit shift.", "charges_and_bond_orders": "Intrinsic charges come from the DFT code's own form of intrinsic atomic orbitals, and bond orders are Wiberg–Mayer indices in similar orbitals.", "rates": "A channel with a saddle has transition-state theory's rate, with no tunnelling. One without is a rough ceiling, as no path was calculated: the equilibrium constant, times the rate at which its products would rejoin at every collision of hard spheres 5 Å across. That ceiling and kT/h cap every channel. A barrier to rejoining, a change of spin or the need to line up can make the real rate lower by powers of ten. Each is then slowed to 100 Pa of N2 by Lindemann and Hinshelwood's formula, with strong collisions and harmonic states. They're forward rates alone, and an error of 10 kJ/mol changes one 8-fold at 300 °C. The shared entropies' error can be tenfold too, and isn't in the spread."}, "check_against_measurements": "On 36 measured main-group bond enthalpies (nearly all to H, halogens or alkyls, and none of them to Ga or In), ωB97M-V is off by a mean of 10 kJ/mol (3.1%), and passes the marks that were set beforehand. A check on 9 measured activation energies (of β-hydride elimination from alkyls of B, Al and Ga, and of the decay of SiH4, Si2H6 and GeH4) missed its marks, as only 5 gave a saddle in PBE0. With ωB97M-V added for such saddles, 9 of the same cases give one, and ωB97M-V is off by a mean of 10 kJ/mol (6.3%), and most on Si2H6, whose saddle lies under its products. Its changes between like molecules are 83% off, and too few are clear for a verdict. Against 5 measured rates of silanes' and aluminium alkyls' eliminations at high pressure, the rates were off by a mean factor of 18.1 in ωB97M-V, 19.8 in PBE0-D3(BJ) and 86.0 in r²SCAN-D4. As free-energy barriers, in ωB97M-V, 8 differences between them of over 0.2 eV (0.68 on average) were 29% off, and 100% had the right sign. So ωB97M-V missed our pass mark (tenfold, with differences under 50% off and 85% right in sign). No transition metal's rate was checked, nor the slowing at low pressure.", "searched": {"starts_of_the_molecule": 16, "channels_ranked_by_the_learned_potential": 6, "saddles_sought": 2, "saddles_that_it_found": 2}, "channels": [{"reaction": "SiCl3CH3 → CH3 + SiCl3", "how": "a covalent bond breaks", "products_less_the_molecule": {"enthalpy_at_298_K_kJ_per_mol": {"ωB97M-V": 400.9, "PBE0-D3(BJ)": 379.8, "r²SCAN-D4": 361.5, "ωB97M(2)": 401.5, "CCSD(T)": 392.8}, "agreement": "They agree on its sign, and span 40 kJ/mol, or 10% of ωB97M-V's.", "the_same_in_plane_waves": {"rev-vdW-DF2": 369.0, "r²SCAN+rVV10": 362.6, "optB88-vdW": 364.6, "RPBE": 338.2}, "PBE0-D3(BJ)_entropy_at_298_K_and_1_bar_J_per_mol_K": 165}, "ceiling_on_the_forward_rate_at_300_°C": {"log10_per_s_in_100_Pa_of_N2": {"ωB97M-V": -17.9, "PBE0-D3(BJ)": -16.0, "r²SCAN-D4": -14.3, "ωB97M(2)": -17.9, "CCSD(T)": -17.2}, "in_ωB97M-V": {"at_high_pressure": {"log10_per_s": -17.9, "Arrhenius_energy_kJ_per_mol": 399, "log10_of_the_prefactor_per_s": 18.5}, "log10_of_the_share_of_10_Pa_of_this_reactant_that_this_step_alone_would_split_at_equilibrium": -11.9}}}, {"reaction": "SiCl3CH3 → SiCl2CH2 + HCl", "how": "H moves from C to Cl through a ring of 4 atoms, and the bond between that Cl and Si breaks", "products_less_the_molecule": {"enthalpy_at_298_K_kJ_per_mol": {"ωB97M-V": 345.3, "PBE0-D3(BJ)": 346.9, "r²SCAN-D4": 343.3, "ωB97M(2)": 344.5, "CCSD(T)": 338.2}, "agreement": "They agree on its sign, and span 9 kJ/mol, or 3% of ωB97M-V's.", "the_same_in_plane_waves": {"rev-vdW-DF2": 322.5, "r²SCAN+rVV10": 346.6, "optB88-vdW": 325.0, "RPBE": 302.2}, "PBE0-D3(BJ)_entropy_at_298_K_and_1_bar_J_per_mol_K": 151}, "saddle": {"notes": "It's the lowest of 16 tries with the learned potential, refined in PBE0-D3(BJ). It was followed downhill to both sides in PBE0-D3(BJ). In ωB97M-V's enthalpy it lies below the separate products.", "over_the_molecule": {"enthalpy_at_298_K_kJ_per_mol": {"ωB97M-V": 343.5, "PBE0-D3(BJ)": 330.7, "r²SCAN-D4": 324.7, "ωB97M(2)": 347.3, "CCSD(T)": 345.1}, "agreement": "They agree on its sign, and span 23 kJ/mol, or 7% of ωB97M-V's.", "the_same_in_plane_waves": {"rev-vdW-DF2": 305.6, "r²SCAN+rVV10": 326.0, "optB88-vdW": 309.7, "RPBE": 303.5}, "PBE0-D3(BJ)_entropy_at_298_K_and_1_bar_J_per_mol_K": 12}, "in_PBE0-D3(BJ)": {"imaginary_wavenumber_cm⁻¹": 555, "breaking": [{"bond": "C–H", "length_Å": 1.656, "PBE0_order": 0.25}, {"bond": "Si–Cl", "length_Å": 2.949, "PBE0_order": 0.13}], "forming": [{"bond": "Cl–H", "length_Å": 1.449, "PBE0_order": 0.6}], "atoms_Å": "C 0.000 0.000 0.000; H 0.521 -0.566 -0.762; H -0.524 0.893 -0.316; H 1.163 0.508 1.065; Si -0.483 -0.786 1.441; Cl 0.156 -2.602 1.988; Cl -1.722 0.020 2.790; Cl 1.930 0.686 2.280"}}, "forward_rate_at_300_°C": {"log10_per_s_in_100_Pa_of_N2": {"ωB97M-V": -17.8, "PBE0-D3(BJ)": -16.6, "r²SCAN-D4": -16.0, "ωB97M(2)": -18.1, "CCSD(T)": -17.9}, "in_ωB97M-V": {"at_high_pressure": {"log10_per_s": -17.8, "Arrhenius_energy_kJ_per_mol": 346, "log10_of_the_prefactor_per_s": 13.8}, "log10_of_the_share_of_10_Pa_of_this_reactant_that_this_step_alone_would_split_at_equilibrium": -9.8}}}, {"reaction": "SiCl3CH3 → SiCl2CH3 + Cl", "how": "a covalent bond breaks", "products_less_the_molecule": {"enthalpy_at_298_K_kJ_per_mol": {"ωB97M-V": 475.6, "PBE0-D3(BJ)": 456.6, "r²SCAN-D4": 455.7, "ωB97M(2)": 470.9, "CCSD(T)": 464.1}, "agreement": "They agree on its sign, and span 20 kJ/mol, or 4% of ωB97M-V's.", "the_same_in_plane_waves": {"rev-vdW-DF2": 449.6, "r²SCAN+rVV10": 457.5, "optB88-vdW": 445.0, "RPBE": 420.6}, "spin–orbit_shift_within_those_kJ_per_mol (only degenerate radicals' and atoms' first-order lowering)": -3.7, "PBE0-D3(BJ)_entropy_at_298_K_and_1_bar_J_per_mol_K": 150}, "ceiling_on_the_forward_rate_at_300_°C": {"log10_per_s_in_100_Pa_of_N2": {"ωB97M-V": -25.6, "PBE0-D3(BJ)": -23.9, "r²SCAN-D4": -23.8, "ωB97M(2)": -25.2, "CCSD(T)": -24.6}, "in_ωB97M-V": {"at_high_pressure": {"log10_per_s": -25.6, "Arrhenius_energy_kJ_per_mol": 474, "log10_of_the_prefactor_per_s": 17.6}, "log10_of_the_share_of_10_Pa_of_this_reactant_that_this_step_alone_would_split_at_equilibrium": -15.7}}}], "these_channels_together": {"conditions": "10 Pa of the vapour in 100 Pa of N2. In ωB97M-V at 300 °C the fastest is SiCl3CH3 → SiCl2CH2 + HCl, which has the rate of its saddle. It's for single molecules, with no oligomer counted.", "fastest_of_them_at_300_°C": {"ωB97M-V": "SiCl3CH3 → SiCl2CH2 + HCl", "PBE0-D3(BJ)": "SiCl3CH3 → CH3 + SiCl3", "r²SCAN-D4": "SiCl3CH3 → CH3 + SiCl3", "ωB97M(2)": "SiCl3CH3 → CH3 + SiCl3", "CCSD(T)": "SiCl3CH3 → CH3 + SiCl3"}, "log10_of_the_forward_rate_per_s": {"100 °C": {"ωB97M-V": -34.6, "PBE0-D3(BJ)": -32.8, "r²SCAN-D4": -31.6, "ωB97M(2)": -35.2, "CCSD(T)": -34.8}, "200 °C": {"ωB97M-V": -24.4, "PBE0-D3(BJ)": -22.8, "r²SCAN-D4": -21.2, "ωB97M(2)": -24.8, "CCSD(T)": -24.3}, "300 °C": {"ωB97M-V": -17.5, "PBE0-D3(BJ)": -15.9, "r²SCAN-D4": -14.3, "ωB97M(2)": -17.7, "CCSD(T)": -17.1}, "400 °C": {"ωB97M-V": -12.4, "PBE0-D3(BJ)": -10.9, "r²SCAN-D4": -9.5, "ωB97M(2)": -12.5, "CCSD(T)": -11.9}}, "spread_across_methods_in_powers_of_ten": {"100 °C": 3.5, "200 °C": 3.6, "300 °C": 3.4, "400 °C": 3.0}, "°C_at_which_the_forward_rate_reaches_0.01_per_s": {"ωB97M-V": 780, "PBE0-D3(BJ)": 730, "r²SCAN-D4": 685, "ωB97M(2)": 780, "CCSD(T)": 760}, "°C_at_which_SiCl3CH3 → SiCl2CH2 + HCl_alone_would_split_1%_of_10_Pa_of_its_reactant_at_equilibrium": {"ωB97M-V": "over 800", "PBE0-D3(BJ)": "over 800", "r²SCAN-D4": "over 800", "ωB97M(2)": "over 800", "CCSD(T)": "over 800"}}, "species": [{"species": "SiCl3CH3", "spin_in_ωB97M-V": "singlet", "in_PBE0-D3(BJ)": {"bond_lengths_Å": {"C–H": [1.09], "Si–C": [1.84], "Si–Cl": [2.04]}, "dipole_moment_D": 1.97, "highest_filled_level_eV": -9.18, "orbital_gap_eV": 8.76, "zero_point_energy_kJ_per_mol": 111.7, "entropy_at_298_K_J_per_mol_K": 350, "atoms_Å": "C 0.000 0.000 0.000; H 0.805 -0.452 -0.581; H -0.947 -0.167 -0.515; H 0.178 1.073 0.078; Si -0.058 -0.749 1.679; Cl -0.390 -2.758 1.561; Cl -1.557 0.080 2.787; Cl 1.703 -0.450 2.663"}}, {"species": "CH3", "spin_in_ωB97M-V": "doublet", "in_PBE0-D3(BJ)": {"bond_lengths_Å": {"C–H": [1.08]}, "atoms_Å": "C 0.000 0.000 0.000; H 0.208 0.568 0.894; H -0.318 -1.029 0.076; H 0.110 0.460 -0.970"}}, {"species": "SiCl3", "spin_in_ωB97M-V": "doublet", "in_PBE0-D3(BJ)": {"bond_lengths_Å": {"Si–Cl": [2.04]}, "atoms_Å": "Cl 0.000 0.000 0.000; Si -0.946 -0.781 -1.634; Cl -1.088 -2.809 -1.432; Cl -2.818 0.021 -1.785"}}, {"species": "SiCl2CH3", "spin_in_ωB97M-V": "doublet", "in_PBE0-D3(BJ)": {"bond_lengths_Å": {"C–H": [1.09], "Si–C": [1.86], "Si–Cl": [2.06]}, "atoms_Å": "C 0.000 0.000 0.000; H -0.141 -0.223 1.058; H -0.874 -0.345 -0.558; H 0.105 1.077 -0.131; Si 1.518 -0.870 -0.639; Cl 1.752 -0.447 -2.639; Cl 1.275 -2.903 -0.419"}}, {"species": "Cl", "spin_in_ωB97M-V": "doublet"}, {"species": "SiCl2CH2", "spin_in_ωB97M-V": "singlet", "in_PBE0-D3(BJ)": {"bond_lengths_Å": {"C–H": [1.08], "Si–C": [1.68], "Si–Cl": [2.02]}, "atoms_Å": "C 0.000 0.000 0.000; H 0.072 -1.070 0.138; H -0.979 0.458 0.041; Si 1.375 0.929 -0.272; Cl 1.379 2.929 -0.545; Cl 3.255 0.201 -0.374"}}, {"species": "HCl", "spin_in_ωB97M-V": "singlet", "in_PBE0-D3(BJ)": {"bond_lengths_Å": {"Cl–H": [1.28]}, "atoms_Å": "Cl 0.000 0.000 0.000; H -1.251 0.157 -0.211"}}], "relaxed_again_in_plane_waves": {"method": "From the same search, relaxed in rev-vdW-DF2 with the spin held, and with vibrations by finite differences. Its entropy is harmonic, at 1 bar, with softer modes raised to 50 cm⁻¹.", "species": [{"species": "SiCl3CH3", "in_rev-vdW-DF2": {"spin": "singlet", "entropy_at_298_K_J_per_mol_K": 353, "wavenumbers_cm⁻¹_(imaginary_as_negative)": "147 147 163 209 209 221 426 552 553 737 795 796 1248 1401 1401 2957 3042 3043"}}]}, "run_times": ["search over shapes, conformers and spins, with the learned potential OrbMol-v2, 6 runs (2 to 8 atoms): 6 to 29 s each on 4 vCPUs (AMD EPYC, Intel Xeon).", "rev-vdW-DF2 relaxations and vibrations in plane waves, in the DFT code (8 atoms): 577 s on 8 vCPUs (AMD EPYC).", "single points in four functionals in plane waves, in the DFT code, 9 runs (1 to 8 atoms): 42 to 276 s each on 8 vCPUs (AMD EPYC).", "PBE0-D3(BJ) relaxations and vibrations, in the DFT code, 7 runs (1 to 8 atoms): 5 to 121 s each on 4 vCPUs (AMD EPYC).", "single points in four functionals, with PBE0's charges and bond orders, in the DFT code, 8 runs (1 to 8 atoms): 4 to 47 s each on 4 vCPUs (AMD EPYC).", "survey of the ways to fall apart, with the learned potential OrbMol-v2 (8 atoms): 21 s on 4 vCPUs (Intel Xeon).", "CCSD(T) in a triple-zeta basis, and MP2 in a quadruple-zeta one, in the DFT code, 5 runs (4 to 8 atoms): 15 to 53 s each on 8 vCPUs (AMD EPYC).", "CCSD(T) in a triple-zeta basis, and MP2 in a quadruple-zeta one, in the DFT code, 3 runs (1 to 4 atoms): 3 to 4 s each on 4 vCPUs (AMD EPYC).", "search for a saddle point, with the learned potential OrbMol-v2, 2 runs (8 atoms): 70 to 101 s each on 4 vCPUs (AMD EPYC).", "PBE0-D3(BJ) saddle search and vibrations, in the DFT code (8 atoms): 206 s on 4 vCPUs (AMD EPYC)."]}